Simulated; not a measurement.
{"material": "amorphous Ge₇₉Bi₂₁ oxide", "family": "optical oxide films and glasses", "design": {"base": "Ge", "second": "Bi", "second_percent": 21, "third": null, "third_percent": 0, "fourth": null, "fourth_percent": 0}, "nominal_atomic_percent": {"Bi": 7.25, "Ge": 27.29, "O": 65.46}, "method": "One cell of this glass, which learned potentials quenched from the melt and DFT then relaxed. One cell's values scatter about the glass's. Springs kept the hot anions from pairing. So fast a quench leaves more disorder than a real glass has, and the composition may really crystallise or unmix. VASP then calculated the cells in r²SCAN+rVV10 at one k-point, without spin. A cell counts as relaxed if no force is over 0.15 eV/Å. A learned potential proposes how the ions follow a strain or a field, and directions in which it slides are pinned. That can leave one cell's modulus a fifth too high. The moduli are Voigt's averages, an upper bound. Neighbours are counted within 1.32 times the cation's usual distance to its three nearest anions, and their means are over the cations. The mean bond length averages each kind of bond's median. The formation energy is from the elements' crystals and molecules, whose runs had their own cutoff and k-meshes, with no correction. The electrons' responses are plain r²SCAN's. ε∞ and the Born charges are from our DFT code, by perturbation theory on a 3×3×3 mesh, and the ions' part of κ from its r²SCAN+rVV10 forces at one k-point. For the charges and the ions' part, our DFT code first relaxed each cell's atoms and volume again, in r²SCAN+rVV10. ε∞, the other values and any relaxed structure shown are of the cells as VASP had relaxed them. The spectrum is VASP's, of independent electrons on a 2×2×2 mesh, with the empty bands raised by HSE06's shift. Tauc's line is fitted where α is 30,000 to 200,000 per cm, and no gap is given where it ends well below the cells' lowest transitions. The index is at 633 nm, from our DFT code's ε∞, with that spectrum's dispersion.", "check_against_measurements": {"summary": "Against measurements on dense films and bulk glasses of oxides and oxynitrides, this method's mean error, and its root-mean-square error in a change, were: density 1% low and 5% (45 cases); Young's modulus 18% low and 21% (29 cases); index 1% high and 3% (34 cases); dielectric constant κ 3% low and 37% (76 cases); Tauc gap 13% low and 23% (31 cases, and 1 with no value). Over amorphous materials of all sorts, they were 1% high and 2% for 50 bond lengths, and 1% high and 13% for 53 coordination numbers. No formation energy or thermal conductivity was compared. Those cases had ε∞, the Born charges and the forces from VASP, so the index and κ with our DFT code's haven't been compared with measurements.", "properties": {"density": {"bar": "met", "least_change_taken_as_resolved": "12%"}, "Young's modulus": {"bar": "missed, with an error in a change of 21% (23% among films), against a bar of 11% and 64% for predicting no change", "least_change_taken_as_resolved": "26%"}, "refractive index": {"bar": "missed, with an error in a change of 4.1% among films, against a bar of 3.5% and 19% for predicting no change", "least_change_taken_as_resolved": "7%"}, "dielectric constant κ": {"bar": "missed, with an error in a change of 37% (45% among films), against a bar of 15% and 90% for predicting no change", "least_change_taken_as_resolved": "57%"}, "Tauc gap": {"bar": "missed, with an error in a change of 23%, against a bar of 9% and 39% for predicting no change", "least_change_taken_as_resolved": "26%"}, "mean bond length": {"bar": "missed, with an error in a change of 2.7% among films, against a bar of 2% and 22% for predicting no change", "least_change_taken_as_resolved": "4%"}, "mean coordination number": {"bar": "missed, with an error in a change of 13% (15% among films), against a bar of 10% and 69% for predicting no change", "least_change_taken_as_resolved": "17%"}}}, "atoms_in_the_cell": {"Bi": 6, "Ge": 27, "O": 63}, "density_g_per_cm3": 4.718, "youngs_modulus_gpa": null, "mean_coordination": 4.364, "mean_bond_length_angstrom": 1.891, "formation_energy_ev_per_atom": -1.668, "static_dielectric_constant": 8.485, "refractive_index": 1.801, "tauc_gap_ev": 4.527, "bulk_modulus_gpa": null, "shear_modulus_gpa": null, "electronic_dielectric_constant": 3.143, "hse06_gap_between_levels_at_gamma_ev": 4.185, "failures": [], "structure_from_the_learned_potential": {"cubic_cell_side_angstrom": 11.473, "positions_angstrom": {"Bi": [[9.483, 8.676, 11.406], [11.068, 10.463, 3.611], [7.348, 2.929, 3.917], [2.834, 5.116, 0.124], [10.455, 10.536, 8.391], [7.99, 0.465, 11.429]], "Ge": [[11.364, 8.091, 6.18], [6.458, 5.093, 10.703], [3.05, 10.4, 1.087], [9.677, 4.655, 2.058], [7.972, 7.096, 8.815], [9.55, 2.103, 6.332], [8.275, 6.377, 4.054], [4.249, 2.04, 6.76], [1.176, 8.095, 2.106], [11.259, 4.921, 6.258], [11.276, 2.807, 4.011], [1.531, 8.452, 10.569], [2.33, 2.032, 2.247], [2.766, 7.37, 7.893], [5.605, 6.065, 2.158], [7.971, 4.525, 6.861], [7.577, 10.907, 3.262], [4.145, 8.645, 5.604], [9.278, 3.613, 10.782], [4.748, 4.756, 8.08], [7.007, 8.247, 6.142], [0.526, 3.746, 9.006], [1.146, 1.244, 7.094], [5.852, 11.097, 5.788], [2.773, 6.323, 3.824], [4.209, 3.709, 4.087], [6.004, 9.167, 1.343]], "O": [[2.488, 0.56, 1.335], [8.365, 7.673, 5.214], [1.009, 2.102, 8.628], [5.345, 0.716, 7.046], [7.798, 2.759, 6.507], [1.464, 7.339, 0.51], [9.756, 4.991, 0.335], [11.439, 1.903, 5.929], [10.174, 9.098, 6.903], [2.677, 1.491, 6.28], [2.263, 3.48, 1.309], [0.382, 4.277, 4.764], [4.776, 10.39, 0.937], [8.099, 3.979, 2.288], [7.263, 6.592, 10.358], [7.937, 4.931, 5.054], [9.568, 2.236, 4.468], [8.901, 8.448, 9.345], [1.475, 4.477, 10.227], [0.837, 11.055, 7.402], [5.716, 4.923, 0.797], [3.769, 8.684, 7.31], [8.709, 5.742, 7.948], [4.108, 3.12, 8.114], [2.36, 9.924, 11.028], [9.864, 3.907, 6.694], [9.67, 10.736, 11.201], [10.29, 3.742, 9.366], [4.409, 10.307, 5.139], [3.776, 2.255, 3.228], [2.633, 7.435, 9.635], [2.894, 7.717, 4.849], [6.763, 0.427, 4.52], [1.169, 7.649, 7.299], [3.569, 5.873, 7.445], [9.419, 2.063, 0.016], [1.233, 6.628, 3.061], [2.463, 9.303, 2.359], [6.72, 7.65, 7.745], [6.271, 4.897, 7.301], [7.559, 3.798, 10.293], [0.866, 4.757, 7.6], [11.194, 9.045, 1.994], [9.425, 0.725, 7.328], [7.403, 9.607, 0.414], [5.587, 7.724, 5.255], [9.035, 10.143, 3.796], [1.019, 1.681, 3.39], [6.424, 9.617, 3.004], [9.71, 6.116, 3.075], [11.424, 8.798, 10.037], [5.587, 4.523, 3.382], [10.925, 3.518, 2.416], [7.038, 6.744, 2.893], [2.975, 4.807, 4.661], [0.344, 8.849, 4.677], [4.988, 2.991, 5.481], [5.396, 7.57, 1.103], [7.833, 0.705, 2.097], [4.912, 5.021, 9.821], [7.025, 9.969, 6.401], [3.822, 6.172, 2.436], [10.693, 6.494, 5.843]]}}, "structure_relaxed_by_dft": {"cubic_cell_side_angstrom": 11.412, "positions_angstrom": {"Bi": [[9.423, 8.611, 11.389], [11.015, 10.483, 3.569], [7.32, 2.905, 3.879], [2.861, 5.161, 0.127], [10.409, 10.441, 8.404], [7.949, 0.475, 11.343]], "Ge": [[11.284, 8.084, 6.134], [6.427, 5.076, 10.654], [3.028, 10.359, 1.071], [9.659, 4.634, 2.029], [7.939, 7.088, 8.764], [9.48, 2.061, 6.306], [8.265, 6.35, 4.007], [4.214, 2.029, 6.738], [1.149, 8.059, 2.135], [11.218, 4.902, 6.23], [11.222, 2.751, 4.002], [1.52, 8.376, 10.517], [2.347, 2.033, 2.23], [2.736, 7.331, 7.838], [5.566, 6.032, 2.169], [7.954, 4.504, 6.822], [7.517, 10.873, 3.243], [4.1, 8.599, 5.568], [9.25, 3.6, 10.714], [4.72, 4.743, 8.026], [6.972, 8.206, 6.083], [0.553, 3.688, 8.962], [1.136, 1.172, 7.023], [5.788, 11.052, 5.752], [2.714, 6.248, 3.825], [4.191, 3.657, 4.064], [5.964, 9.115, 1.355]], "O": [[2.454, 0.587, 1.257], [8.347, 7.653, 5.168], [0.992, 2.039, 8.548], [5.297, 0.694, 7.053], [7.742, 2.733, 6.456], [1.452, 7.284, 0.537], [9.747, 4.992, 0.302], [11.358, 1.824, 5.852], [10.055, 9.045, 6.866], [2.653, 1.492, 6.194], [2.329, 3.565, 1.423], [0.385, 4.233, 4.739], [4.759, 10.357, 0.935], [8.056, 4.002, 2.242], [7.255, 6.573, 10.324], [7.914, 4.912, 5.016], [9.49, 2.182, 4.427], [8.827, 8.471, 9.306], [1.499, 4.334, 10.23], [0.854, 10.914, 7.338], [5.65, 4.888, 0.795], [3.751, 8.657, 7.288], [8.702, 5.742, 7.898], [4.071, 3.108, 8.096], [2.357, 9.85, 10.95], [9.819, 3.875, 6.652], [9.655, 10.685, 11.166], [10.244, 3.7, 9.283], [4.337, 10.271, 5.091], [3.811, 2.175, 3.216], [2.618, 7.337, 9.593], [2.833, 7.631, 4.877], [6.694, 0.471, 4.493], [1.124, 7.652, 7.301], [3.551, 5.849, 7.355], [9.4, 2.056, 0.036], [1.169, 6.575, 3.071], [2.446, 9.271, 2.365], [6.672, 7.627, 7.698], [6.265, 4.885, 7.289], [7.523, 3.774, 10.225], [0.891, 4.738, 7.576], [11.116, 9.028, 1.96], [9.384, 0.729, 7.372], [7.384, 9.566, 0.452], [5.543, 7.676, 5.198], [8.982, 10.123, 3.785], [1.045, 1.639, 3.375], [6.366, 9.567, 3.025], [9.707, 6.113, 3.027], [11.346, 8.716, 9.986], [5.552, 4.527, 3.38], [10.869, 3.453, 2.397], [7.028, 6.727, 2.842], [2.93, 4.723, 4.645], [0.371, 8.862, 4.644], [4.988, 2.979, 5.474], [5.347, 7.525, 1.086], [7.757, 0.737, 2.072], [4.877, 5.04, 9.766], [6.982, 9.933, 6.34], [3.773, 6.172, 2.436], [10.669, 6.469, 5.764]]}}, "notes_on_the_results": {"why_null": "Values of youngs_modulus_gpa, bulk_modulus_gpa and shear_modulus_gpa that aren't known to be sound are left out."}, "run_times": ["r²SCAN response to a field in our DFT code, 8 runs (96 to 101 atoms): 29 to 41 s each on one H100.", "r²SCAN+rVV10 relaxation in our DFT code, 4 runs (96 to 101 atoms): 73 to 187 s each on 8 vCPUs (Intel Xeon).", "r²SCAN+rVV10 force constants in our DFT code, along moves proposed by the learned potential PET-MAD-S 1.6, 4 runs (96 to 101 atoms): 140 to 257 s each on 8 vCPUs (AMD EPYC, Intel Xeon)."]}